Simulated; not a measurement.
{"formula": "Y2Zn7Ga", "space_group": "P-4m2", "property": "relaxed structure and formation energy", "method": {"name": "r²SCAN", "program": "dft", "known_error": "On alloys and other crystals with few anions or none in our tests, it missed measured formation enthalpies by 0.05 eV per atom and volumes by 1.5% on average. Its competing phases and elements may have used any of our builds. Put on one zero, their energies agreed within 0.13 meV per atom in nine of ten, but about one magnetic run in fifty ended in another state."}, "notes": ["A learned potential took the relaxation's first steps, and DFT finished it. No distortion of lower symmetry was looked for, except any that an order of spins or orbitals brings, so the crystal may be unstable against one.", "The hull is built from a list of measured and predicted phases of these elements, in the same method. Most of those were relaxed by a learned potential and then loosely by DFT, which in a few left the potential's cell as it was.", "In our tests the cohesive energies of 22 transition metals missed by 0.4 eV per atom on average, and a compound carries its elements' errors in proportion.", "The states at the Fermi level are averaged over about 0.1 eV.", "A label such as Zn1 counts that element's sites, in the structure's order.", "The formation energy is relative to hcp Y (ferromagnetic in r²SCAN, unlike the real metal; the moments lower that metal by about 40 meV per Y atom), hcp Zn and α-Ga.", "Our list of phases has no other structure of this formula, so none was compared."], "values": {"formation_energy_eV_per_atom": -0.398, "energy_above_hull_meV_per_atom": 30, "cohesive_energy_eV_per_atom": 2.54, "band_gap_eV": 0.0, "states_at_fermi_level_per_eV_per_atom": 0.45, "unenhanced_sommerfeld_coefficient_mJ_per_K2_per_mol_of_atoms": 1.07, "density_g_per_cm3": 6.61, "volume_Å3_per_atom": 17.71, "magnetic_order": "none", "dimensions_of_bonding": 3, "is_polar": false, "nearest_neighbours_Å": {"Zn–Zn": 2.39, "Zn–Ga": 2.51, "Y–Zn": 3.15}, "neighbours": {"Y": "14 Zn (8 at 3.15, 4 at 3.31 and 2 at 3.33 Å) and 2 Ga at 3.33 Å", "Zn1 and Zn2": "8 Zn (4 at 2.49 and 4 at 2.91 Å) and 4 Y at 3.31 Å [distorted cuboctahedron]", "Zn3": "4 Zn at 2.51 Å, 4 Ga at 2.91 Å and 4 Y at 3.33 Å [distorted cuboctahedron]", "Zn4": "3 Zn (1 at 2.39 and 2 at 2.51 Å), 2 Ga at 2.51 Å and 4 Y at 3.15 Å", "Zn5": "5 Zn (1 at 2.39 and 4 at 2.49 Å) and 4 Y at 3.15 Å", "Ga": "8 Zn (4 at 2.51 and 4 at 2.91 Å) and 4 Y at 3.33 Å [distorted cuboctahedron]"}, "lowest_mixture_of_other_formulas": [{"formula": "Y3Zn22", "space_group": "I4_1/amd", "share_of_atoms": 0.357, "formation_energy_eV_per_atom": -0.3, "structure_is_by_analogy": true}, {"formula": "YZn5", "space_group": "P6/mmm", "share_of_atoms": 0.343, "formation_energy_eV_per_atom": -0.345, "structure_is_from": "the Materials Project"}, {"formula": "YZnGa", "space_group": "P6_3mc", "share_of_atoms": 0.3, "formation_energy_eV_per_atom": -0.677, "structure_is_by_analogy": true}], "energy_above_that_mixture_meV_per_atom": 30}, "structure": {"cell": {"a": 4.122, "c": 10.423}, "sites": [["Y", "2g", 0, 0.5, 0.2486], ["Zn", "1a", 0, 0, 0], ["Zn", "1b", 0.5, 0.5, 0], ["Zn", "1c", 0.5, 0.5, 0.5], ["Zn", "2g", 0, 0.5, 0.6375], ["Zn", "2g", 0, 0.5, 0.8664], ["Ga", "1d", 0, 0, 0.5]], "relaxed_in": "r²SCAN", "before_relaxation": {"source": "a calculated one from the Alexandria database", "space_group": "P-4m2", "cell": {"a": 4.133, "c": 10.706}, "sites": [["Y", "2g", 0, 0.5, 0.251], ["Zn", "1a", 0, 0, 0], ["Zn", "1b", 0.5, 0.5, 0], ["Zn", "1c", 0.5, 0.5, 0.5], ["Zn", "2g", 0, 0.5, 0.6382], ["Zn", "2g", 0, 0.5, 0.8638], ["Ga", "1d", 0, 0, 0.5]]}}, "notes_on_the_results": {"notes": ["No lower state came from starting with parallel or opposed spins."]}, "run_times": {"relaxation_and_ground_state": ["The learned potential PET-MAD, first guess at the structure, which DFT may not use (10 atoms): 17 s on 4 vCPUs (AMD EPYC).", "r²SCAN single point, 8 runs (10 atoms): from 9 s (196 k-points, light settings) to 32 s (196 k-points, spin-polarised, light settings) on 4 vCPUs (AMD EPYC), summing to 2.5 min.", "r²SCAN single point, 4 runs (20 atoms, spin-polarised, light settings): from 11 s (98 k-points) to 19 s (108 k-points) on 16 vCPUs (AMD EPYC), summing to 58 s.", "r²SCAN relaxation (10 atoms, 256 k-points, 6 steps): 10 s on 16 vCPUs (AMD EPYC).", "r²SCAN single point with band energies (10 atoms, 256 k-points, bands at 126 k-points): 11 s on 16 vCPUs (AMD EPYC).", "Together these used 32 vCPU-minutes."]}}